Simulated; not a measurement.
{"material": "bilayer TiVSe₄", "family": "van der Waals bilayers", "design": {"layer": "TiVSe4"}, "joint": "bilayer TiVSe₄", "method": "Two layers in vacuum, at 0 K, with their atoms and lattice relaxed in r²SCAN+rVV10 (PAW, 500 eV, and 700 eV for the lattice). They are also pressed up to 1.2 Å closer and relaxed again, and the lower minimum is kept. Stiffnesses are those between the layers' centres of mass, with each plane of atoms free to move as a whole, and that for shear is the mean of two directions. The parted layers keep the joint's lattice. Where a crystal has two unlike gaps that alternate, only one is calculated. Band gaps are found on a k-mesh, where any spin–orbit shift is r²SCAN's, and any shift to HSE06 is interpolated from a mesh that may be coarser. Energies and forces have no spin–orbit coupling or dipole correction. No other stacking, magnetic order or charge-density wave is sought.", "check_against_measurements": {"summary": "Against the shear modes of few-layer graphene, hBN and 18 stacks of chalcogenides, measured by Raman scattering or pump and probe, the mean shear stiffness was 38% off in a change between two of them, and it met the check's bar only without Bi₂Te₃ (Zhao et al., 2014), which had been set aside beforehand. It was too low in every case, and by 26 to 62% in the tellurides, among them MnBi₂Te₄ (Bartram et al., 2022), the only magnet or ternary, and one crystal's softer direction was threefold off (Froehlicher et al., 2017). Against breathing modes the normal stiffness was too low in 17 of 20 crystals, and most of its error is from Bi₂Te₃ and MnBi₂Te₄, whose measurements others contradict. The gap was 0.15 Å wider on average than 26 bulk crystals' (Crystallography Open Database), or 0.08 Å without the four whose outermost atoms are pnictogens. The work of separation missed its bar, and at 0.19 J/m² off in a change did no better than predicting none.", "properties": {"shear stiffness": {"bar": "met", "least_change_taken_as_resolved": "40%"}, "normal stiffness": {"bar": "missed, with an error in a change of 76% on all 20 crystals, against a bar of 28%, and 104% for predicting no change", "least_change_taken_as_resolved": "80%"}, "gap between the layers": {"bar": "missed, with an error in a change of 0.33 Å, against a bar of 0.15, and 0.64 for predicting no change", "least_change_taken_as_resolved": "0.35 Å"}}, "failed": {"work of separation": "an error in a change of 0.19 J/m², against a bar of 0.10 and 0.19 for predicting no change"}}, "start": "The layers began as they lie in a library's structure of the crystal, which a learned potential had relaxed. The library doesn't list that structure as measured. Their gap began at 3.28 Å. Once relaxed, they were pressed 1.2 Å closer and relaxed again, which led to the same energy, within 0.002 J/m².", "spins": "The spins began parallel. The cell's moment is 2.45 μB.", "k_mesh": [16, 9], "values": {"normal_stiffness_GPa_per_nm": 65.5, "breathing_mode_per_cm": 33.3, "breathing_mode_share_of_rigid_motion": 1.0, "shear_stiffness_GPa_per_nm": 23.6, "shear_modes_per_cm": [20.0, 20.1], "gap_between_outermost_nuclei_angstrom": 3.044, "nearest_atoms": "Se–Se", "nearest_distance_angstrom": 3.66, "work_of_separation_J_per_m2": 0.346, "rigid_pull_angstrom_and_J_per_m2": [[-0.3605, 0.0645], [-0.1805, 0.0134], [-0.0005, 0.0], [0.1795, 0.0093], [0.3595, 0.0312], [0.5395, 0.0591], [0.7195, 0.089], [0.8995, 0.1184], [1.0795, 0.1457]], "one_layer_as_it_lies_in_the_joint": {"method": "r²SCAN+rVV10 without spin–orbit coupling", "band_gap_eV": 0}, "bilayer": {"method": "r²SCAN+rVV10 without spin–orbit coupling", "band_gap_eV": 0}}, "structure_before_relaxing": {"lattice_angstrom": [[3.4719, 0.0, 0.0], [0.0, 6.0615, 0.0], [0.0, 0.0, 25.92]], "symbols": ["Ti", "V", "Se", "Se", "Se", "Se", "Ti", "V", "Se", "Se", "Se", "Se"], "positions_angstrom": [[0.0, 0.0, 9.769], [1.736, 3.031, 9.769], [1.736, 1.013, 11.318], [1.736, 5.048, 8.221], [0.0, 2.047, 8.247], [0.0, 4.014, 11.292], [0.0, 6.036, 16.151], [1.736, 3.006, 16.151], [1.736, 0.988, 17.699], [1.736, 5.023, 14.602], [0.0, 2.022, 14.628], [0.0, 3.989, 17.673]], "layer": [0, 0, 0, 0, 0, 0, 1, 1, 1, 1, 1, 1]}, "structure": {"lattice_angstrom": [[3.4578, 0.0, 0.0], [0.0, 6.0039, 0.0], [0.0, 0.0, 25.92]], "symbols": ["Ti", "V", "Se", "Se", "Se", "Se", "Ti", "V", "Se", "Se", "Se", "Se"], "positions_angstrom": [[0.0, 0.002, 9.887], [1.729, 3.002, 9.896], [1.729, 1.004, 11.438], [1.729, 5.001, 8.334], [0.0, 2.032, 8.357], [0.0, 3.976, 11.416], [0.0, 5.977, 16.033], [1.729, 2.977, 16.024], [1.729, 0.978, 17.587], [1.729, 4.975, 14.482], [0.0, 2.003, 14.505], [0.0, 3.947, 17.564]], "layer": [0, 0, 0, 0, 0, 0, 1, 1, 1, 1, 1, 1]}, "run_times": ["r²SCAN+rVV10 relaxation of the lattice in the DFT code, 2 runs (12 atoms): 163 to 408 s each on 16 vCPUs (AMD EPYC).", "r²SCAN+rVV10 relaxation, 3 runs (6 to 12 atoms): 30 to 78 s each on 16 vCPUs (AMD EPYC).", "r²SCAN+rVV10 single points, 29 runs (12 atoms): 40 to 200 s each on 16 vCPUs (AMD EPYC, Intel Xeon).", "r²SCAN+rVV10 band edges, 2 runs (6 to 12 atoms): 29 to 57 s each on 16 vCPUs (AMD EPYC)."]}